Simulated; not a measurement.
{"formula": "NaIn2MoF8", "space_group": "C2/m", "property": "Bader charges", "method": {"name": "r²SCAN+U (U = 2.7 eV on Mo), with Bader's analysis of the density", "program": "our DFT code", "known_error": "In our tests on over 100 crystals, our DFT code's and VASP's mean charges of an element differed by 0.01 e in the median, and by about 0.3 e at most, in perchlorates, where our DFT code's match a calculation with all the electrons."}, "notes": ["A Bader charge is not an oxidation state: in a salt it's usually smaller, and in an alloy it also counts how the atoms share the space.", "Our own script averages the atoms' charges, and gives any maximum of the density on a bond between two like atoms of a non-metal or metalloid to those atoms.", "The remaining notes are on the crystal's structure and ground state.", "The gap in r²SCAN+U may be too narrow, but a U on Mo or W can also open a gap in a crystal that is really a metal.", "r²SCAN+U can choose the wrong magnetic order, or give one to a crystal that really has none."], "caution": "The crystal's structure or ground state is in some doubt; see the notes after the results.", "values": {"mean_charges_e": {"Na": 0.91, "In": 1.56, "Mo": 2.16, "F": -0.77}, "mean_basin_volumes_Å3": {"Na": 8.5, "In": 17.7, "Mo": 13.3, "F": 16.2}}, "structure": {"cell": {"a": 8.569, "b": 7.299, "c": 6.028, "beta": 92.34}, "sites": [["Na", "2a", 0, 0, 0], ["In", "4i", 0.4483, 0, 0.2787], ["Mo", "2c", 0, 0, 0.5], ["F", "4i", 0.1936, 0, 0.3106], ["F", "4i", 0.3592, 0, 0.9464], ["F", "8j", 0.0748, 0.1939, 0.7325]], "relaxed_in": "r²SCAN+U (U = 2.7 eV on Mo)", "starting_structure": "a calculated one from the Alexandria database"}, "ground_state": {"method": "r²SCAN+U", "program": "our DFT code", "energy_above_hull_meV_per_atom": 24, "magnetic_order": "ferromagnetic", "kind_of_order_is_decided_in_this_method": false}, "notes_on_the_results": {"notes": ["The remaining notes are on the crystal's structure and ground state.", "The lowest calculated mixture of competing phases rests on the fitted energy of Mo, with which that metal's compounds are usually off by 0.1 eV for each of its atoms, and seldom by over 0.3. Alloys and other metal-rich compounds of Mo are left out in r²SCAN+U, and one of them might lower the mixture.", "The magnetic order is undecided, since the lowest states are too close to rank with confidence.", "The gap depends on the order: in r²SCAN+U and on the same k-points, another state, with opposed spins and no net moment, has a gap that is 0.05 eV wider."]}, "run_times": {"this_property": ["Our DFT code, r²SCAN+U single point with Bader charges (12 atoms, 200 k-points, spin-polarised): 28 s on 16 vCPUs (Intel Xeon)."]}}